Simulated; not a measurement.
{"formula": "Hf2Pd3", "space_group": "C2/m", "property": "Bader charges", "method": {"name": "r²SCAN, with Bader's analysis of the density", "program": "our DFT code", "known_error": "In our tests on over 100 crystals, our DFT code's and VASP's mean charges of an element differed by 0.01 e in the median, and by about 0.3 e at most, in perchlorates, where our DFT code's match a calculation with all the electrons."}, "notes": ["Sites are numbered by element in the order of the structure's list, and are given only where an element's atoms differ by 0.05 e or more.", "A Bader charge is not an oxidation state: in a salt it's usually smaller, and in an alloy it also counts how the atoms share the space.", "Our own script averages the atoms' charges, and gives any maximum of the density on a bond between two like atoms of a non-metal or metalloid to those atoms.", "Electrons between the atoms, as in an electride, count as an atom's unless the density has a maximum there.", "The values leave out spin–orbit coupling."], "caution": "The crystal's structure or ground state is in some doubt; see the notes after the results.", "values": {"mean_charges_e": {"Hf": 1.61, "Pd": -1.07}, "charges_of_unlike_sites_e": {"Pd1": -1.23, "Pd2": -0.99}, "mean_basin_volumes_Å3": {"Hf": 13.9, "Pd": 19.8}}, "structure": {"cell": {"a": 9.15, "b": 3.483, "c": 6.954, "beta": 128.06}, "sites": [["Hf", "4i", 0.2008, 0, 0.7742], ["Pd", "2a", 0, 0, 0], ["Pd", "4i", 0.4124, 0, 0.6119]], "relaxed_in": "r²SCAN", "starting_structure": "a calculated one from the Alexandria database"}, "ground_state": {"method": "r²SCAN", "program": "our DFT code", "energy_above_hull_meV_per_atom": 79, "magnetic_order": "none"}, "notes_on_the_results": {"notes": ["The remaining notes are on the crystal's structure and ground state.", "Another structure of this formula, one built by analogy with a form of Ti₂Pd₃, in space group Cmcm, lies 78 meV per atom below the crystal."]}, "run_times": {"this_property": ["Our DFT code, r²SCAN single point with Bader charges (5 atoms, 1,029 k-points): 44 s on 4 vCPUs (Intel Xeon)."]}}